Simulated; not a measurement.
{"property": "hyperfine couplings of a paramagnetic defect, as ESR and ENDOR would see them", "host": "4H-SiC", "formula": "SiC", "defect": "C on a site of Si next to an interstitial C", "symbol": "C_Si–C_i", "charge": -1, "spin_S": "1/2", "lies_on": "the quasi-cubic site of Si", "method": "Every coupling is calculated by DFT, and not measured, in the plane-wave PAW program VASP 6.6.1 (a patched build), with the tensors as in Szász, Hornos, Marsman and Gali (Phys. Rev. B 88, 075202). Each is under its method's name: the screened hybrid HSE06; DD-PBE0, an unscreened hybrid with a share of 1/ε∞ = 0.151 of exact exchange (with ε∞ from r²SCAN in our DFT code); the meta-GGA r²SCAN; or the GGA PBEsol. With less exact exchange a trapped carrier tends to spread further. The cell has 160 sites, on r²SCAN's lattice from our DFT code, with the Γ point alone, a cutoff of 400 eV and the PAW files C and Si_GW. The starting structure and the spin came from an earlier search over sites, shapes and spins, in r²SCAN and HSE06 in our DFT code. HSE06 relaxed it at that spin, aiming at forces under 0.05 eV/Å. Each method was then made self-consistent at that one structure and spin, from HSE06's orbitals. To show the one k-point's error, which is probably smaller in the hybrids, PBEsol was also run on a 2×2×2 Monkhorst–Pack mesh. The contact term includes VASP's perturbative term for the core's polarisation at C, which VASP finds with a GGA's potential in every method. It leaves out the frozen core's polarisation at Si. The calculation is scalar-relativistic, with no spin–orbit coupling, and so has no g shift and no orbital term. It has no vibrations either. Nuclear spins, moments and abundances are from EasySpin's table, after Stone (IAEA INDC(NDS)-0658 and 0650).", "lab_check": "For nuclei other than transition-metal guests' own, the method passed its check against 73 measured couplings of 45 centres: HSE06's median error in a coupling's size was 7%, with 65 within 30%. DD-PBE0's was 7%, r²SCAN's 10% and PBEsol's 19%. HSE06's median error in 16 measured quadrupole couplings' sizes was 8%, and 58 of 71 centres had the point group of their source's model. Signs weren't checked, and many of the measured values were read from abstracts or from others' tables. Another 8 measured centres have no finished calculation.", "known_error": "In tests in HSE06 on a few centres, the largest coupling of the atom with the most spin changed by up to 7% in a cell twice as large (5 centres, in SiC, AlN, Si₃N₄ and HfO₂), by up to 3% with a higher cutoff and finer grids (9 centres), and by under 1% when relaxed further (10). In the first two of those tests, weaker couplings changed by up to 11% and 6%. All of those were at the Γ point. For five more centres in smaller cells of InGaZnO₄, In₂O₃ and ZnO, three of them at a mean-value point, the higher cutoff and finer grids changed none by over 4%. In narrower gaps the spin reaches further, and the errors are larger: for Se⁺ in Si, in PBEsol, 512 sites on a mesh changed the nearest Si's coupling by about 20%, and a weaker one by over a factor of two. Each PAW file was tested on a few small radicals or free ions, against all-electron X2C in PySCF in the same functional, with the coupling's operator by our own code. Each isotope below has VASP's error in a for the worst test with s-like spin, and for the worst with pure p or d spin, whose a comes from polarisation alone, where there was such a test. Those errors are percentages of the all-electron HSE06 value, and a positive one lies on the side away from zero. With p or d spin, much of r²SCAN's and PBEsol's difference from HSE06 in a is this error in the core's treatment, so b and the atoms' spins compare the functionals more fairly. The field gradients weren't tested in that way. Quadrupole couplings of B, Zn, Ga, Ge and In may be somewhat off. Searching 61 defects again, with three times the random moves, found a lower state at 7 of their 183 stable charges (4%).", "definitions": "Couplings are for H = S·A·I, with the state's whole spin S, and include the sign of the isotope's magnetic moment. The isotropic part a is the contact term. The axial part b is half of the dipolar principal value of largest size, so an axial tensor has a + 2b along its axis and a − b across it. At g = 2, 28.0 MHz splits a line by 1 mT. Vzz is the electric field gradient's principal value of largest size, and η is |Vxx − Vyy|/|Vzz|. In the methods other than HSE06, b and Vzz are from the principal values whose axes lie nearest to HSE06's. An atom's spin is the net spin, in electrons, of all the space that is nearer to it than to any other atom, so a vacancy's is shared among its neighbours. The parts by angular momentum are those within its PAW sphere, which misses much of a diffuse orbital and can take in some of a neighbour's. Places are in Å from the defect's middle. They and the axes are in the Cartesian frame of the primitive cell below. A small v is a vacancy.", "structure_in_HSE06": {"in_words": "One C lies 0.81 Å from a 4-fold site of Si, with 3 C at 1.43 to 1.58 Å. One C lies 0.70 Å from a 4-fold site of Si, with 3 C at 1.43 to 1.54 Å. Those two atoms are 1.43 Å apart.", "atoms_as_element_x_y_z_spin": ["C 0.00 0.65 -0.30 -0.01", "C 0.00 -0.65 0.30 0.57", "C 0.00 -0.41 1.78 0.02", "C 0.00 -1.89 -0.61 0.02", "C -1.44 0.84 -0.90 0.04", "C 1.44 0.85 -0.90 0.04", "Si -1.51 2.54 -0.20 0.01", "Si 1.51 2.55 -0.20 0.01", "Si 0.00 1.51 2.11 0.01"]}, "spin_on_all_atoms_by_element": {"HSE06": {"C": 0.78, "Si": 0.22}, "DD-PBE0": {"C": 0.77, "Si": 0.23}, "r²SCAN": {"C": 0.78, "Si": 0.22}, "PBEsol": {"C": 0.74, "Si": 0.26}, "PBEsol on the mesh": {"C": 0.75, "Si": 0.25}}, "isotopes": {"¹³C": {"I": "1/2", "γ/2π_MHz/T": 10.708, "natural_abundance_percent": 1.07, "tests_on_radicals": {"with s-like spin": {"all_electron_a_in_HSE06_MHz": 288, "VASP's_error_percent": {"HSE06": 1, "r²SCAN": 9, "PBEsol": 5}}, "with pure p spin": {"all_electron_a_in_HSE06_MHz": 83.2, "VASP's_error_percent": {"HSE06": 5, "r²SCAN": 40, "PBEsol": 19}}, "VASP's_error_in_b_in_HSE06_percent": 3}}, "²⁹Si": {"I": "1/2", "γ/2π_MHz/T": -8.465, "natural_abundance_percent": 4.6832, "tests_on_radicals": {"with s-like spin": {"all_electron_a_in_HSE06_MHz": -416, "VASP's_error_percent": {"HSE06": 1, "r²SCAN": -5, "PBEsol": 2}}, "with pure p spin": {"all_electron_a_in_HSE06_MHz": -145, "VASP's_error_percent": {"HSE06": 3, "r²SCAN": -15, "PBEsol": 8}}, "VASP's_error_in_b_in_HSE06_percent": -1}}}, "about_the_shells": "No symmetry was imposed on the runs. The approximate point group has those of the crystal's operations that keep the nearby atoms within 0.07 Å (0.2 Å in a flexible network, if its bonds match), and the main spins and their couplings within 15%, in HSE06 or on a mesh if one was run. Spins and tensors are averaged over it, since the supercell and its k-point often have less symmetry than the defect. Where they split like nuclei by more than that, the group found is too low. A shell is the nuclei of one element that lie about as far from the defect's middle and whose principal values match within about 5% of the largest, by symmetry or by chance. Its values are their mean, and its place, neighbours and axis are those of one of them. Only the defect's own atoms, those with the most spin and the most strongly coupled are given, and none that lies nearly as close to the defect's image in the next cell. The values are for one frozen structure, whose spin can be gathered on fewer atoms than ESR finds. A real centre that hops or tunnels between like distortions shows their average, and one on another of the host's sites may differ.", "approximate_point_group": "Cs", "shells": [{"nucleus": "¹³C", "count": 1, "role": "the defect's own and the one with the most spin in HSE06", "place_Å": "0.00 -0.65 0.30", "neighbours": "3 C at 1.43 to 1.54 Å", "spin_on_each_atom": {"HSE06": 0.571, "DD-PBE0": 0.545, "r²SCAN": 0.58, "PBEsol": 0.47, "PBEsol on the mesh": 0.48}, "spin_in_its_sphere_in_HSE06": {"s": 0.023, "p": 0.326}, "isotropic_a_MHz": {"HSE06": 87.5, "DD-PBE0": 76.3, "r²SCAN": 141, "PBEsol": 53.5, "PBEsol on the mesh": 54.8}, "core's_part_of_a_in_HSE06_MHz": -71.7, "axial_b_MHz": {"HSE06": 60.1, "DD-PBE0": 58.0, "r²SCAN": 63.8, "PBEsol": 49.9, "PBEsol on the mesh": 51.2}, "principal_values_in_HSE06_MHz": [208, 28.1, 26.8], "axis_of_b_in_HSE06": "1.00 0.00 0.00"}, {"nucleus": "¹³C", "count": 1, "role": "the defect's own", "place_Å": "0.00 0.65 -0.30", "from_the_nearest_atom_with_the_most_spin_Å": 1.43, "neighbours": "3 C at 1.43 to 1.58 Å", "spin_on_each_atom": {"HSE06": -0.007, "DD-PBE0": -0.004, "r²SCAN": -0.011, "PBEsol": 0.004, "PBEsol on the mesh": 0.0}, "spin_in_its_sphere_in_HSE06": {"s": -0.003, "p": -0.014}, "isotropic_a_MHz": {"HSE06": -19.2, "DD-PBE0": -16.3, "r²SCAN": -16.4, "PBEsol": -10.5, "PBEsol on the mesh": -13.7}, "core's_part_of_a_in_HSE06_MHz": 2.59, "axial_b_MHz": {"HSE06": -1.05, "DD-PBE0": -1.0, "r²SCAN": -0.92, "PBEsol": -0.73, "PBEsol on the mesh": -1.06}, "principal_values_in_HSE06_MHz": [-21.3, -18.2, -18.1], "axis_of_b_in_HSE06": "0.00 0.40 0.92"}, {"nucleus": "²⁹Si", "count": 2, "place_Å": "-1.56 -2.84 -0.14", "from_the_nearest_atom_with_the_most_spin_Å": 2.72, "neighbours": "4 C at 1.88 Å", "spin_on_each_atom": {"HSE06": 0.03, "DD-PBE0": 0.031, "r²SCAN": 0.03, "PBEsol": 0.031, "PBEsol on the mesh": 0.03}, "spin_in_its_sphere_in_HSE06": {"s": 0.007, "p": 0.009, "d": 0.004}, "isotropic_a_MHz": {"HSE06": -64.7, "DD-PBE0": -63.7, "r²SCAN": -67.1, "PBEsol": -60.8, "PBEsol on the mesh": -58.8}, "axial_b_MHz": {"HSE06": -3.61, "DD-PBE0": -3.55, "r²SCAN": -3.72, "PBEsol": -3.31, "PBEsol on the mesh": -3.25}, "principal_values_in_HSE06_MHz": [-71.9, -61.3, -60.9], "axis_of_b_in_HSE06": "0.73 0.27 -0.62"}, {"nucleus": "²⁹Si", "count": 2, "place_Å": "-1.57 -1.12 2.40", "from_the_nearest_atom_with_the_most_spin_Å": 2.67, "neighbours": "4 C at 1.83 to 1.89 Å", "spin_on_each_atom": {"HSE06": 0.032, "DD-PBE0": 0.032, "r²SCAN": 0.031, "PBEsol": 0.033, "PBEsol on the mesh": 0.033}, "spin_in_its_sphere_in_HSE06": {"s": 0.006, "p": 0.01, "d": 0.004}, "isotropic_a_MHz": {"HSE06": -59.3, "DD-PBE0": -57.2, "r²SCAN": -61.2, "PBEsol": -51.1, "PBEsol on the mesh": -50.4}, "axial_b_MHz": {"HSE06": -4.07, "DD-PBE0": -4.01, "r²SCAN": -4.14, "PBEsol": -3.76, "PBEsol on the mesh": -3.78}, "principal_values_in_HSE06_MHz": [-67.5, -55.6, -54.9], "axis_of_b_in_HSE06": "0.76 0.65 -0.07"}, {"nucleus": "¹³C", "count": 2, "place_Å": "-1.44 0.84 -0.90", "from_the_nearest_atom_with_the_most_spin_Å": 2.4, "neighbours": "1 C at 1.58 Å and 3 Si at 1.84 to 1.94 Å", "spin_on_each_atom": {"HSE06": 0.041, "DD-PBE0": 0.04, "r²SCAN": 0.042, "PBEsol": 0.04, "PBEsol on the mesh": 0.041}, "spin_in_its_sphere_in_HSE06": {"s": 0.007, "p": 0.02}, "isotropic_a_MHz": {"HSE06": 45.4, "DD-PBE0": 43.9, "r²SCAN": 48.5, "PBEsol": 40.8, "PBEsol on the mesh": 38.6}, "core's_part_of_a_in_HSE06_MHz": -3.19, "axial_b_MHz": {"HSE06": 3.97, "DD-PBE0": 3.92, "r²SCAN": 4.08, "PBEsol": 3.73, "PBEsol on the mesh": 4.01}, "principal_values_in_HSE06_MHz": [53.3, 41.7, 41.1], "axis_of_b_in_HSE06": "-0.43 0.67 -0.61"}, {"nucleus": "¹³C", "count": 1, "place_Å": "0.00 -0.41 1.78", "from_the_nearest_atom_with_the_most_spin_Å": 1.51, "neighbours": "1 C at 1.51 Å and 3 Si at 1.83 to 1.94 Å", "spin_on_each_atom": {"HSE06": 0.025, "DD-PBE0": 0.028, "r²SCAN": 0.019, "PBEsol": 0.036, "PBEsol on the mesh": 0.035}, "spin_in_its_sphere_in_HSE06": {"s": -0.003, "p": -0.005}, "isotropic_a_MHz": {"HSE06": -22.6, "DD-PBE0": -20.7, "r²SCAN": -21.3, "PBEsol": -16.0, "PBEsol on the mesh": -16.2}, "core's_part_of_a_in_HSE06_MHz": 0.32, "axial_b_MHz": {"HSE06": 2.69, "DD-PBE0": 2.73, "r²SCAN": 2.5, "PBEsol": 2.86, "PBEsol on the mesh": 2.92}, "principal_values_in_HSE06_MHz": [-26.2, -24.5, -17.3], "axis_of_b_in_HSE06": "1.00 0.00 0.00"}, {"nucleus": "¹³C", "count": 1, "place_Å": "0.00 -1.89 -0.61", "from_the_nearest_atom_with_the_most_spin_Å": 1.54, "neighbours": "1 C at 1.54 Å and 3 Si at 1.88 to 1.99 Å", "spin_on_each_atom": {"HSE06": 0.021, "DD-PBE0": 0.024, "r²SCAN": 0.016, "PBEsol": 0.033, "PBEsol on the mesh": 0.032}, "spin_in_its_sphere_in_HSE06": {"s": -0.003, "p": -0.006}, "isotropic_a_MHz": {"HSE06": -20.6, "DD-PBE0": -18.5, "r²SCAN": -17.7, "PBEsol": -14.1, "PBEsol on the mesh": -14.1}, "core's_part_of_a_in_HSE06_MHz": 0.63, "axial_b_MHz": {"HSE06": 2.23, "DD-PBE0": 2.31, "r²SCAN": 2.08, "PBEsol": 2.57, "PBEsol on the mesh": 2.59}, "principal_values_in_HSE06_MHz": [-24.0, -21.7, -16.1], "axis_of_b_in_HSE06": "1.00 0.00 0.00"}, {"nucleus": "¹³C", "count": 2, "place_Å": "-1.56 -1.05 4.27", "from_the_nearest_atom_with_the_most_spin_Å": 4.29, "neighbours": "4 Si at 1.86 to 1.89 Å", "spin_on_each_atom": {"HSE06": 0.01, "DD-PBE0": 0.011, "r²SCAN": 0.01, "PBEsol": 0.011, "PBEsol on the mesh": 0.012}, "spin_in_its_sphere_in_HSE06": {"s": 0.002, "p": 0.004}, "isotropic_a_MHz": {"HSE06": 10.5, "DD-PBE0": 10.7, "r²SCAN": 11.1, "PBEsol": 11.2, "PBEsol on the mesh": 10.1}, "core's_part_of_a_in_HSE06_MHz": -0.74, "axial_b_MHz": {"HSE06": 1.05, "DD-PBE0": 1.07, "r²SCAN": 1.08, "PBEsol": 1.09, "PBEsol on the mesh": 1.22}, "principal_values_in_HSE06_MHz": [12.6, 9.54, 9.44], "axis_of_b_in_HSE06": "-0.28 -0.22 0.94"}], "agreement_between_methods": {"about": "Each is against HSE06. The overlap is 1 − Σ|s − s′|/Σ(|s| + |s′|) over all atoms, and is 1 where their spins are the same. The counts and the mean are over the shells above that have a principal value of 5 MHz or more in HSE06, and the mean is of the changes' sizes, in the principal value whose axis lies nearest to that of HSE06's largest.", "DD-PBE0": {"overlap_of_the_atoms'_spins": 0.97, "shells_with_the_same_sign_of_a": "8 of 8", "same_strongest_shell": true, "mean_change_in_the_largest_principal_value_percent": 6}, "r²SCAN": {"overlap_of_the_atoms'_spins": 0.98, "shells_with_the_same_sign_of_a": "8 of 8", "same_strongest_shell": true, "mean_change_in_the_largest_principal_value_percent": 10}, "PBEsol": {"overlap_of_the_atoms'_spins": 0.9, "shells_with_the_same_sign_of_a": "8 of 8", "same_strongest_shell": true, "mean_change_in_the_largest_principal_value_percent": 19}}, "host_crystal": {"space_group": "P6_3mc", "primitive_cell_Å": ["3.0779 0.0000 0.0000", "-1.5390 2.6655 0.0000", "0.0000 0.0000 10.0772"], "supercell_matrix": [[0, 4, 0], [2, -1, -1], [-5, -2, 0]], "nearest_image_Å": 12.3}, "run_times": ["a rough start in PBEsol or PBEsol+U, an HSE06 relaxation, and the couplings in HSE06 and then in the three other methods, and in PBEsol on a mesh, in VASP (161 atoms): 3,461 s on 16 vCPUs (Intel Xeon)."]}